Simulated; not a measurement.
{"formula": "AgBiTeSe", "space_group": "P6_3mc", "property": "piezoelectric response", "method": {"name": "r²SCAN+rVV10, from the Berry phases and stresses of strained cells, the Born charges and the vibrations at Γ, at 0 K, with the response to a field in r²SCAN", "program": "dft", "known_error": "In our tests of r²SCAN on three crystals like wurtzite, d₃₃ was 2 to 20% from the measured one, and a soft crystal's coefficients, or those whose electrons' and atoms' parts largely cancel, can be much further off."}, "notes": ["The coefficients are the independent ones of one domain, in Voigt's notation, with x along a and y in the plane of a and b. e is for a held strain, and d for a free crystal. Both change sign in the inverted crystal.", "The values leave out spin–orbit coupling.", "The remaining notes are on the crystal's structure and ground state.", "The ground state's two gaps alone don't show whether spin–orbit coupling has inverted the bands.", "r²SCAN+rVV10 puts Cu's and Ag's filled d levels too high, so such a compound's gap is typically 0.6 to 1.1 eV too narrow, and can close.", "With spin–orbit coupling a gap in r²SCAN+rVV10 is usually too narrow, unless the bands are inverted, so it needn't be nearer the real one than the gap without."], "caution": "Some of these results are doubtful; see the notes after them.", "values": {"largest_longitudinal_e_C_per_m2": null, "largest_longitudinal_d_pC_per_N": null, "largest_shear_d_pC_per_N": null, "size_of_hydrostatic_d_pC_per_N": null, "largest_longitudinal_g_mV_m_per_N": null, "largest_thickness_coupling_k2_percent": null, "largest_shear_thickness_coupling_k2_percent": null, "largest_clamped_film_e31f_C_per_m2": null, "largest_harvesting_figure_GPa": null, "e_C_per_m2": null, "d_pC_per_N": null}, "structure": {"cell": {"a": 4.369, "c": 14.462}, "sites": [["Ag", "2a", 0, 0, 0], ["Bi", "2b", "1/3", "2/3", 0.2229], ["Te", "2b", "1/3", "2/3", 0.5858], ["Se", "2a", 0, 0, 0.3213]], "relaxed_in": "r²SCAN+rVV10", "starting_structure": "a calculated one from the Alexandria database"}, "ground_state": {"method": "r²SCAN+rVV10", "program": "dft", "energy_above_hull_meV_per_atom": 42, "magnetic_order": "none"}, "notes_on_the_results": {"notes": ["No reliable coefficients were found. With the atoms free, the lowest eigenvalue of the elastic constants, which counts a shear's constant twice, is −6061.3 GPa. That rests on the vibration at 0 cm⁻¹, a small error in which would change it greatly, so the calculation can't tell whether the crystal is mechanically stable. The lowest eigenvalue belongs to the strain ε₆, with x along a and y in the plane of a and b. What the strained cells gave in r²SCAN+rVV10 follows. Those numbers are for a cell that is held in this shape, and don't count as results. Elastic constants, with the atoms free and no field: C₁₁ = −2972, C₁₂ = 3090, C₁₃ = 43.5, C₃₃ = 79.2 and C₄₄ = 6.7 GPa. Piezoelectric stress coefficients, with x along a and y in the plane of a and b: e₁₅ = 0.36, e₃₁ = 0.01 and e₃₃ = −0.13 C/m².", "A run warned that its k-mesh is coarse for the Berry phase, since the states at two neighbouring points overlap by only 0.78. So e and the figures that follow from it may be off, by an amount that we haven't tested.", "The lowest vibration at Γ, at 0 cm⁻¹, is too near zero to tell whether the crystal would distort."]}, "run_times": {"this_property": ["r²SCAN+rVV10 finite-difference Γ-point phonons with their ground state (8 atoms, 147 k-points): 26 s on 16 vCPUs (AMD EPYC).", "r²SCAN DFPT permittivity and Born charges with their ground state (8 atoms, 147 k-points, 363-point k-mesh for the density and further k-points of its own for the field's response): 77 s on 16 vCPUs (Intel Xeon).", "r²SCAN+rVV10 single point with Berry-phase polarisation, 5 runs (8 atoms, 192 k-points): 30 to 66 s each on 4 vCPUs (Intel Xeon), summing to 3.7 min.", "Together these used 42 vCPU-minutes."]}}